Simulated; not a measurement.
{"formula": "MgRuO4", "space_group": "P2/c", "property": "surface energy and band edges", "of": {"face": "(1 1 0)", "termination": "2 O (out of 3 O), with O (out of 3 O) at 1.02 Å and O at 1.12 Å beneath it as cut"}, "method": {"name": "r²SCAN on a slab", "program": "dft", "known_error": "Magnets with a gap are untested, and on ten faces of other crystals ionisation energies were on average 0.8 eV too low in r²SCAN and 0.4 eV off in HSE06, and up to 1.7 and 1.1 too low."}, "notes": ["The slab was started in the crystal's magnetic order, and no other was tried at the face.", "The band edges given are the crystal's own.", "The surface stress is rough: in our test on one face of a metal, it went from 0.8 to 1.9 N/m with the mesh and the thickness.", "The moments are sizes, for each element's outermost atoms, however deep those lie. Each is within a sphere whose radius is about 0.4 of its atom's shortest bond, so a change in that bond at the face changes the value by that alone.", "The cut isn't flat, but goes round some atoms.", "The cut breaks 16.5 Mg–O (2.04 to 2.12 Å) bonds per nm², for the two new faces together.", "The slab's atoms weren't shaken in DFT, so any distortion that orders the orbitals at the face may have been missed. In our tests with a U on six faces whose ions have a choice of orbitals, shaking lowered two surface energies, by 12 and 23%.", "The slab is bare and stoichiometric. A learned potential (PET-OMat) chose its cut and starting positions, from which r²SCAN relaxed it, with its middle held. A reconstruction may have been missed.", "The remaining notes are on the crystal's structure and ground state.", "r²SCAN can choose the wrong magnetic order, or give one to a crystal that really has none."], "caution": "Some of these results are doubtful; see the notes after them.", "values": {"surface_energy_J_per_m2": 0.85, "ionisation_energy_eV": 6.31, "electron_affinity_eV": 6.1, "work_function_eV": 6.17, "gap_at_face_eV": 0.0, "tensile_surface_stress_averaged_over_directions_N_per_m": 0.9, "outer_atoms_move_out_from_slab_middle_A": {"O": {"least": 0.07, "greatest": 0.18}}, "moment_within_spheres_of_topmost_atoms_μB": {"Ru": 0.32}, "their_moment_within_spheres_in_the_crystal_μB": {"Ru": 0.82}}, "structure": {"cell": {"a": 4.637, "b": 5.502, "c": 5.048, "beta": 92.88}, "sites": [["Mg", "2e", 0, 0.1655, 0.25], ["Ru", "2f", 0.5, 0.6623, 0.25], ["O", "4g", 0.236, 0.1328, 0.6066], ["O", "4g", 0.2881, 0.3834, 0.0701]], "relaxed_in": "r²SCAN", "starting_structure": "a calculated one from the Open Quantum Materials Database", "slab": {"atoms": 240, "thickness_A": 17.7, "surface_cell": {"a": 10.1, "b": 15.09, "gamma": 107.7}}}, "ground_state": {"method": "r²SCAN", "program": "dft", "energy_above_hull_meV_per_atom": 43, "magnetic_order": "antiferromagnetic"}, "notes_on_the_results": {"notes": ["The slab has next to no gap. That may be because its faces have states of their own, but also because its d or f electrons have filled other orbitals than in the crystal, so all its values are doubtful.", "A calculation of the band edges in HSE06 failed, since the slab's spins changed in one of its runs.", "Another cut of this face gives 0.71 J/m².", "The remaining notes are on the crystal's structure and ground state.", "In its magnetic order, a distortion shifts atoms by up to 0.07 Å, which is averaged out in the structure that is given.", "Without a U, the gap in r²SCAN of a compound with moments on an open d shell can be several times too narrow.", "The ground state leaves out spin–orbit coupling, which is strong on Ru, and can change or remove the moments, and with them the order and any gap."]}, "run_times": {"this_property": ["The learned potential PET-OMat, first guess at the structure, which DFT may not use (48 atoms): 12 s on 4 vCPUs (Intel Xeon).", "The learned potential PET-OMat, screening and relaxations of candidate slabs, 6 runs: from 10 s (at most 96 atoms) to 18 min (at most 200 atoms, 8 faces) on 16 vCPUs, summing to 29 min.", "r²SCAN relaxation in a fixed cell, 10 runs (spin-polarised, cell with vacuum): from 2.1 min (96 atoms, 9 k-points, 7 steps) to 22 min (192 atoms, 14 k-points, 7 steps) on 16 vCPUs, summing to 96 min.", "r²SCAN relaxation in a fixed cell, 2 runs (240 atoms, 12 k-points, spin-polarised, cell with vacuum): 16 min (7 steps) and 21 min (9 steps) on 32 vCPUs (Intel Xeon).", "r²SCAN single point, 13 runs (spin-polarised): from 75 s (96 atoms, 4 k-points, cell with vacuum) to 24 min (192 atoms, 30 k-points, cell with vacuum) on 16 vCPUs, summing to 96 min.", "r²SCAN single point, 2 runs (240 atoms, 24 k-points, spin-polarised, cell with vacuum): 21 to 22 min each on 32 vCPUs (Intel Xeon).", "r²SCAN single point with band energies, 3 runs (spin-polarised): from 13 s (48 atoms, 16 k-points, bands at 1 k-point) to 14 min (144 atoms, 36 k-points, bands at 14 k-points, cell with vacuum) on 16 vCPUs, summing to 14 min.", "r²SCAN single point with band energies, 2 runs (240 atoms, 24 k-points, bands at 14 k-points, spin-polarised, cell with vacuum): 20 to 31 min each on 32 vCPUs (Intel Xeon).", "HSE06 single point with band energies (48 atoms, 16 k-points, bands at 2 k-points, spin-polarised): 68 s on 32 vCPUs (AMD EPYC).", "HSE06 single point, unfinished (96 atoms, 4 k-points, spin-polarised, cell with vacuum): 7.5 h on 32 vCPUs (Intel Xeon).", "HSE06 single point, 3 runs (144 atoms, spin-polarised, cell with vacuum): from 34 min (4 k-points) to 61 min (8 k-points) on 32 vCPUs (Intel Xeon), summing to 2.4 h.", "Together these used 448 vCPU-hours.", "These runs were for 4 cuts of its faces together."]}}